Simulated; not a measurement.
{"formula": "CrRh2Ir", "space_group": "Ama2", "property": "magnetocrystalline anisotropy and orbital moments", "method": {"name": "r²SCAN with spin–orbit coupling, in the projected form, by second variation, summed by tetrahedra, without the spins' canting", "program": "dft", "known_error": "On 20 ferromagnetic metals in our tests, given their measured structures and orders, it had the measured easy direction for 16 and the anisotropy constant within a factor of two for 10, but another order can reverse its sign. r²SCAN has no unique form for spins that can tilt. On 60 random magnets with small cells, in the DFT code but with smearing, older PAW data and coarser k-meshes, the spin–orbit part in its multicollinear form, which we trust less, differed from the projected form's by a median of 21%, and had the other sign for 6."}, "notes": ["In the calculated order, spins are opposed in half of the Cr–Cr pairs at 3.79 Å and in all at 4.30 Å. The real crystal's pattern can be another.", "With so heavy an element, second variation can be a third off a self-consistent result.", "The anisotropy is for 0 K, and includes the dipolar energy. We haven't tested the orbital moments against measurements.", "An element's sites are numbered as they come in the structure.", "The remaining notes are on the crystal's structure and ground state.", "r²SCAN puts the magnetic metals Cr, Fe and Co too low in energy beside many of their compounds, so one that has been made can seem unstable, most of all where that element is among its competing phases.", "r²SCAN can give a metal moments that are too large, or that the real one lacks, and can choose the wrong order."], "caution": "The crystal's structure or ground state is in some doubt; see the notes after the results.", "values": {"anisotropy_constant_MJ_per_m3": 1.88, "anisotropy_energy_meV_per_magnetic_atom": 0.64, "easy_axis": "[1 0.19 0]", "hard_axis": "[−0.91 1 0]", "direction_is_clear_of_the_k_point_error": true, "orbital_moments_μB": {"spins along [1 0.19 0]": {"Cr": 0.035, "Rh2": -0.012, "Ir": 0.041}, "spins along c": {"Cr": 0.036, "Rh2": -0.011, "Ir": 0.026}}}, "structure": {"cell": {"a": 4.299, "b": 9.343, "c": 5.406}, "sites": [["Cr", "4b", 0.25, 0.1663, 0], ["Rh", "4b", 0.25, 0.1684, 0.5002], ["Rh", "4b", 0.25, 0.4159, 0.2516], ["Ir", "4b", 0.25, 0.4157, 0.7475]], "relaxed_in": "r²SCAN", "starting_structure": "a calculated one from the Open Quantum Materials Database"}, "ground_state": {"method": "r²SCAN", "program": "dft", "energy_above_hull_meV_per_atom": 25, "magnetic_order": "antiferromagnetic"}, "notes_on_the_results": {"notes": ["Spin–orbit coupling is added to the collinear state by second variation. In r²SCAN the spin moments within atomic spheres are Cr ±2.41 μB.", "The easiest direction is [1 0.19 0]. Spins along c cost 0.64 meV per magnetic atom more, and along [−0.91 1 0], the hardest, 0.77. The barrier between the first two is K = 1.88 MJ/m³, to within about 0.12 from the k-points and how they are summed. The order has less symmetry than the crystal, and these directions are for one of its domains.", "In meV per magnetic atom, the energy along c less that along [1 0.19 0] is made of +0.68 from spin–orbit coupling in second variation with smearing, −0.03 from removing the smearing and −0.02 from the dipolar fields between the atoms (without a sample's shape). Half the change in each element's spin–orbit energy is Cr −0.09, Rh +0.06, Ir +0.75. That splits what two elements cause together equally between them, and would add up to the first part if second order were exact.", "Orbital moments are means over a site's atoms, projected on orthogonalised (Löwdin) atomic orbitals, in second variation, and positive where parallel to the atom's spin.", "The dipolar part is summed over the spin density of the run without spin–orbit coupling. It leaves out each atom's field on itself, taking an atom to be all the points that lie nearest to it.", "In its projected form, r²SCAN sees the spin density only along the direction that is being tested, so a tilt of the spins away from that direction has no exchange field. Symmetry lets the spins cant when they lie along some of these directions. The projected form leaves out the energy of that canting, which can exceed the whole anisotropy, and reverse its sign.", "The finest k-mesh has 1,440 points. The directions' energies are summed on it by tetrahedra, which have no smearing but converge more slowly with the k-mesh. The density, the spin and orbital moments and the elements' shares have a Gaussian smearing of 0.1 eV. The PAW data and the cutoff, of 627 eV, are the defaults of the DFT code.", "The remaining notes are on the crystal's structure and ground state.", "In its magnetic order, a distortion shifts atoms by up to 0.02 Å, which is averaged out in the structure that is given."]}, "run_times": {"this_property": ["r²SCAN single point (16 atoms, 180 k-points, spin-polarised): 41 s on 8 vCPUs (Intel Xeon).", "NumPy and SciPy, dipolar sum over the spin density: 4 s on 8 vCPUs (Intel Xeon).", "r²SCAN single point with force-theorem magnetic anisotropy, continued from the converged state (16 atoms, 180 k-points, 1,440-point k-mesh for the non-self-consistent bands, spin-polarised): 16 min on 8 vCPUs (Intel Xeon).", "Together these used 2.2 vCPU-hours."]}}